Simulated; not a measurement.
{"formula": "Pd3PtB", "space_group": "Imma", "property": "optical response and colour of a metal", "method": {"name": "r²SCAN", "program": "dft", "known_error": "In our tests on 21 metals, its reflectance near 633 nm missed the measured one by 4 percentage points in the median, but by 19 to 28 in copper, TiN and AuAl₂, and in an earlier test by 38 in VN."}, "notes": ["The spectrum is that of independent particles, without local fields or spin–orbit coupling. The free electrons' damping isn't calculated, but taken as 0.1 eV. The transitions between bands are smeared by 0.1 eV, and their lifetimes, which would smooth peaks and dips, are left out.", "A reflectance is a flat surface's at normal incidence, and the colour is that of its mirror reflection in daylight. They and ε are means over polarisations. The film is free-standing and has that mean ε, and the sunlight is AM1.5G. The sphere is far smaller than the wavelength, and a value for a range is a mean over photon energy.", "The lowest plasmon is taken as the first energy at which ε₁ rises through zero with an ε₂ under 2, or under 5 if that zero is sharp. The strongest peak of energy loss can lie far higher. Over 8 eV ε₁ often grazes zero, so the plasmon can be many eV wide, and another zero could have counted. Its energy hasn't been tested against measurement."], "structure": {"cell": {"a": 6.069, "b": 7.958, "c": 5.702}, "sites": [["Pd", "4e", 0, 0.25, 0.5096], ["Pd", "8g", 0.25, 0.5098, 0.25], ["Pt", "4e", 0, 0.25, 1.0013], ["B", "4c", 0.25, 0.25, 0.25]], "relaxed_in": "r²SCAN", "starting_structure": "a calculated one from the Alexandria database"}, "values": {"unscreened_plasma_energy_of_free_electrons_eV": 5.11, "least_unscreened_plasma_energy_over_polarisations_eV": 4.97, "polarisation_of_plasmon_and_onset": "none, as they are those of the mean ε", "lowest_plasmon_eV": 23.26, "interband_onset_eV": null, "reflectance_percent": {"450 nm": 51, "550 nm": 59, "633 nm": 63, "650 nm": 64}, "permittivity_at_633_nm": {"ε1": -8.7, "ε2": 17}, "interband_ε2": {"0.5 eV": 64, "0.75 eV": 52, "1 eV": 42, "1.25 eV": 33, "1.5 eV": 24, "2 eV": 16, "3 eV": 9.6, "5 eV": 6.3}, "plasmonic_quality_−ε1/ε2_at_633_nm": 0.5, "colour_CIELAB": {"L*": 81, "a*": 0, "b*": 7, "C*": 7}, "sunlight_absorbed_by_an_opaque_piece_percent": 35, "daylight_through_a_10_nm_film_percent": 28, "width_of_hyperbolic_range_eV": 0.0, "absorption_of_a_small_sphere_in_water_um2_per_um3": {"400 to 700 nm": 21, "700 to 1350 nm": 4.5}, "mean_interband_ε2_from_800_to_2500_nm": 42}, "ground_state": {"method": "r²SCAN", "program": "dft", "energy_above_hull_meV_per_atom": 0, "magnetic_order": "none"}, "notes_on_the_results": {"notes": ["The free electrons' plasma energy is 5.11 eV (5.0 along a, 5.0 along b and 5.4 along c). The mean ε₁ first rises through zero at 4.92 eV, but with an ε₂ of 6.3 that is too damped to count as a plasmon. The lowest zero that is sharp, or has little loss, is the plasmon at 23.26 eV.", "The mean ε₂ of the transitions between bands is already over 1 at 0.3 eV, the lowest energy that is looked at, so no onset is given. A clear window, in which it stays under 1 just above the plasmon, is looked for only where the plasmon lies under 5 eV.", "At 633 nm, depending on the polarisation, it reflects 61% along a, 63% along b and 66% along c, a contrast of 6 points by the unrounded values.", "The absorption of a small sphere of it in water has no strong, clear peak between 0.5 and 5 eV, but rises to 64 μm² per μm³ by 5 eV. The sphere's plasmon needs ε₁ near −3.5 and a small ε₂.", "From 5.81 eV to 7.89 eV, ε₁ is negative for one polarisation and positive for another, and that is the widest of several such stretches. But to count as hyperbolic it has to be larger in size than ε₂ in both, and no such range is 0.05 eV wide. Within that stretch it comes nearest at 7.34 eV, where ε is −0.04 + 4.3i along a, −0.81 + 3.5i along b and 0.99 + 4.3i along c."]}, "run_times": {"this_property": ["r²SCAN single point with independent-particle optics (10 atoms, 8×8×8 k-mesh, 160 bands, k·p interpolation between the k-points): 4.8 min on 4 vCPUs (AMD EPYC)."]}}